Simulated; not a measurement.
{"formula": "SnS2", "space_group": "P6_3mc", "property": "point defect", "of": {"defect": "Sb on Sn's site"}, "method": {"name": "r²SCAN+rVV10 supercell at one k-point, searched from several starting structures in PBEsol, corrected for its size, and set against HSE06's band edges", "program": "VASP 6.6.1, with our DFT code for the band edges and the permittivity, and pydefect 0.10.1 for the correction", "known_error": "Twenty donors' levels were 0.15 eV from measured ones on average, but the seven deeper than 0.1 eV were 0.4 off and the worst 1.4; formation energies were 0.5 eV off for Schottky and Frenkel pairs, nearly all in halides, and a like calculation of neutral oxygen vacancies was 0.8 eV off."}, "notes": ["Charges from +1 to −1 were calculated, in a supercell of 54 atoms whose images lie 11.0 Å apart. There, at one mean-value k-point, away from Γ, VASP relaxed nine defect structures with PBEsol, and then, with r²SCAN+rVV10, the best at each charge that the defect held. A relaxation stops, often at its first step in the second functional, once it is predicted to gain under 4 meV more in the first or 8 meV in the second, and that gain is counted. One that runs out of steps may have up to 50 meV left. The size correction (after Kumagai and Oba) uses a static permittivity of 5.5 to 16.8 by axis.", "Only the nearest neighbours are listed, so longer bonds may be left out.", "The remaining notes are on the crystal's structure and ground state.", "The gap in r²SCAN+rVV10 is typically 20 to 30% too narrow, by our tests."], "caution": "Some of these results are doubtful; see the notes after them.", "structure": {"cell": {"a": 3.661, "c": 11.943}, "sites": [["Sn", "2b", "1/3", "2/3", 0], ["S", "2a", 0, 0, 0.1227], ["S", "2b", "1/3", "2/3", 0.3774]], "relaxed_in": "r²SCAN+rVV10", "starting_structure": "a calculated one from the Materials Project"}, "values": {"host_band_gap_eV": 2.15, "stable_charges": null, "transition_levels": [{"charges": "+1/0", "above_valence_band_eV": null, "below_conduction_band_eV": null}, {"charges": "0/-1", "above_valence_band_eV": null, "below_conduction_band_eV": null}], "formation_energy_with_fermi_level_at_valence_band_top_eV": {"+1": -0.97, "0": null, "-1": 2.27}, "formation_energy_with_fermi_level_in_mid_gap_eV": null, "growth_for_these_energies": {"favours_the_defect": "most", "chemical_potentials_from_elements_at_0_K_eV": {"Sb": -0.8, "Sn": -1.56}, "in_equilibrium_with": ["elemental S", "solid Sb₂S₃ from the Materials Project"]}, "unpaired_electrons": {"+1": 0, "0": 1, "-1": 0}}, "ground_state": {"method": "r²SCAN+rVV10", "program": "our DFT code", "energy_above_hull_meV_per_atom": 0, "magnetic_order": "none"}, "notes_on_the_results": {"notes": ["Aligned by the mean electrostatic potential, HSE06's valence-band top lies 0.39 eV below r²SCAN+rVV10's, and its conduction-band bottom 0.19 eV above r²SCAN+rVV10's, whose gap is 1.57 eV with the supercell's settings. These values leave out spin–orbit coupling, which hardly changes the ground state's gap. Unless it is said below, a deep level stays put while those edges move, so its depth changes by that edge's shift.", "The charges' crossing (+1/−1) lies 1.62 eV above the valence-band top.", "At a charge of +1, it has 6 S at 2.54 Å, where Sn had 6 S at 2.57 Å. At a charge of −1, it has 6 S at 2.69 Å, where Sn had 6 S at 2.57 Å. At a charge of 0 the defect has the localised electron. 25% of its orbital is on one Sb, with 57% in all on six S nearby. The Sb's 6 bonds to S, of 2.54 Å, lengthen by 0.08 Å.", "The following capture's numbers are only for information, and aren't settled, since the energy of one of its two charges isn't. At a charge of 0 the defect can capture a hole from the valence-band top, which frees 1.23 eV. The atoms then move, by 1.5 amu^½ Å in mass-weighted distance, and give 0.39 eV to phonons, so the emission peaks at 0.84 eV. Of that relaxation, 0.13 eV is the correction for the cell's size, mostly for the ions' polarisation beyond it. The motion and its forces are only those within the cell. By the forces that set off that motion, the phonons' mean energy is 33 meV, and so the Huang–Rhys factor is 12. That makes the band 0.26 eV wide at half its height in the cold, and 0.35 eV at 300 K. The two states' parabolas cross 0.46 eV up, which is the classical barrier to capture without light. Any error in HSE06's gap passes into these energies.", "At a charge of 0 the electron is loosely trapped. In our tests such ones came out up to 1.1 eV deeper than in HSE06, so that charge's energy and levels aren't settled. That charge may be the lowest in mid-gap, so the energy there isn't settled.", "These numbers aren't settled, and are only for information. The charges that came out stable are +1, 0 and −1. With the Fermi level at the valence-band top, the formation energy came out at 0.26 eV at a charge of 0. A localised carrier's energy is from an orbital of the distorted cell without it, and moves with its band edge from r²SCAN to HSE06. Counted from the valence-band top, the runs put the level (+1/0) at 1.23 eV and the level (0/−1) at 2.01 eV. In mid-gap the formation energy came out at 0.11 eV.", "With the Fermi level less than 0.97 eV above the valence-band top its energy is below zero, so it would form until it had pushed the Fermi level back."]}, "run_times": {"this_property": ["Our DFT code, r²SCAN single point, 2 runs (6 atoms): 9 s (98 k-points) and 13 s (400 k-points) on 4 vCPUs (Intel Xeon).", "Our DFT code, r²SCAN single point with band energies, 4 runs (6 atoms): from 7 s (192 k-points, bands at 4 k-points) to 19 s (98 k-points, bands at 64 k-points) on 4 vCPUs, summing to 45 s.", "Our DFT code, HSE06 single point with band energies (6 atoms, 98 k-points, bands at 4 k-points): 38 s on 16 vCPUs (AMD EPYC).", "Our DFT code, r²SCAN DFPT Γ-point phonons, permittivity and Born charges with their ground state (6 atoms, 192 k-points, further k-points of its own for the field's response): 18 s on 16 vCPUs (AMD EPYC).", "pydefect, finite-size charge corrections, 13 runs: 2 to 4 s each on 4 vCPUs (AMD EPYC), summing to 39 s.", "Its runs, timed or not, include those on the perfect crystal, and any on an element, but not those behind its hull of competing phases."]}}